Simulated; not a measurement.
{"formula": "Hf3CN2", "space_group": "Immm", "property": "band gap", "method": {"name": "HSE06, without phonons or spin–orbit coupling", "program": "dft", "known_error": "In our tests HSE06 closed several narrow gaps, of up to 0.3 eV, and an optical one of 0.75 eV. A zero can also be false where the real crystal has a lower symmetry."}, "notes": ["The calculation keeps the crystal's symmetry, so it could miss a gap that needs orbitals or charges to order, or atoms to pair."], "values": {"band_gap_eV": 0.0}, "structure": {"cell": {"a": 3.228, "b": 4.558, "c": 9.705}, "sites": [["Hf", "2a", 0, 0, 0], ["Hf", "4i", 0, 0, 0.3368], ["C", "2d", 0.5, 0, 0.5], ["N", "4j", 0.5, 0, 0.166]], "relaxed_in": "r²SCAN", "starting_structure": "a calculated one from the Alexandria database"}, "ground_state": {"method": "r²SCAN", "program": "dft", "energy_above_hull_meV_per_atom": 2, "band_gap_eV": 0.0, "band_gap_with_spin_orbit_eV": 0.0, "magnetic_order": "none"}, "run_times": {"this_property": ["HSE06 single point with band energies (6 atoms, 243 k-points, bands at 8 k-points): 1.9 min on 16 vCPUs (AMD EPYC)."]}}